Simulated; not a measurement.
{"series": "Ions by the loss of NH2 from SiMe(NH2)ₙ, in the gas", "what_changes": "the number of NH2 ligands, n", "about": "These values are gathered from the members' own records, and the series may have further members that aren't given here. A pair of members is compared in the methods that have both. The methods disagree on it if two put it in opposite orders, each by more than any stated margin, and it's otherwise too close to tell if one is within that margin. Signs are counted likewise. A percentage is null where the mean size is within the margin. Agreement between methods doesn't show that they're right.", "quantities": [{"quantity": "the threshold at 0 K of dissociative attachment, with the electron on what is lost, in eV", "methods_and_checks": ["A threshold is the least energy that an electron has to bring for the parts at rest, with no barrier or resonance calculated, and a negative one means that the step gives out energy. Single points in PySCF, in a triple-zeta basis with diffuse functions (quadruple zeta for CCSD(T)), on ωB97X-D3(BJ) structures, with a shared spin–orbit shift and, unless the value is vertical, zero-point energy. A member may never have been made. Each ion has the lowest form that any start reached. Other isomers weren't searched for, and may lie lower. Thresholds of attachment aren't checked against measurements."], "members": [{"member": "e⁻ + SiMe(NH2) → SiMe + NH2⁻", "ωB97M-V": 3.91, "PBE0-D3(BJ)": 3.85, "r²SCAN-D4": 3.79, "B2GP-PLYP-D3(BJ)": 3.82, "CCSD(T)": 3.78}, {"member": "e⁻ + SiMe(NH2)2 → SiMe(NH2) + NH2⁻", "ωB97M-V": 2.01, "PBE0-D3(BJ)": 2.34, "r²SCAN-D4": 2.38, "B2GP-PLYP-D3(BJ)": 2.17, "CCSD(T)": 2.03}, {"member": "e⁻ + SiMe(NH2)3 → SiMe(NH2)2 + NH2⁻", "ωB97M-V": 4.17, "PBE0-D3(BJ)": 4.02, "r²SCAN-D4": 3.93, "B2GP-PLYP-D3(BJ)": 4.06, "CCSD(T)": 4.07}], "agreement": {"margin": 0.05, "all methods": {"on_each_member's_sign": {"agree": 3, "disagree": 0}, "on_each_pair's_order": {"agree": 3, "disagree": 0}}, "PBE0-D3(BJ) against ωB97M-V": {"on_each_member's_sign": {"agree": 3, "disagree": 0}, "on_each_pair's_order": {"agree": 3, "disagree": 0}, "mean_difference": 0.04, "mean_absolute_difference_as_percent_of_the_mean_size": 5.4, "mean_absolute_difference_in_changes_between_members_as_percent_of_their_mean_size": 22.2}, "r²SCAN-D4 against ωB97M-V": {"on_each_member's_sign": {"agree": 3, "disagree": 0}, "on_each_pair's_order": {"agree": 3, "disagree": 0}, "mean_difference": 0.00333, "mean_absolute_difference_as_percent_of_the_mean_size": 7.2, "mean_absolute_difference_in_changes_between_members_as_percent_of_their_mean_size": 28.2}, "B2GP-PLYP-D3(BJ) against ωB97M-V": {"on_each_member's_sign": {"agree": 3, "disagree": 0}, "on_each_pair's_order": {"agree": 3, "disagree": 0}, "mean_difference": -0.0133, "mean_absolute_difference_as_percent_of_the_mean_size": 3.6, "mean_absolute_difference_in_changes_between_members_as_percent_of_their_mean_size": 12.5}, "CCSD(T) against ωB97M-V": {"on_each_member's_sign": {"agree": 3, "disagree": 0}, "on_each_pair's_order": {"agree": 3, "disagree": 0}, "mean_difference": -0.07, "mean_absolute_difference_as_percent_of_the_mean_size": 2.5, "mean_absolute_difference_in_changes_between_members_as_percent_of_their_mean_size": 6.9}}}, {"quantity": "the threshold at 0 K of dissociative ionisation, in eV", "methods_and_checks": ["A threshold is the least energy that an electron has to bring for the parts at rest, with no barrier or resonance calculated, and a negative one means that the step gives out energy. Single points in PySCF, in a triple-zeta basis with diffuse functions (quadruple zeta for CCSD(T)), on ωB97X-D3(BJ) structures, with a shared spin–orbit shift and, unless the value is vertical, zero-point energy. A member may never have been made. Each ion has the lowest form that any start reached. Other isomers weren't searched for, and may lie lower. The check that follows covers only the members that are marked as within it. On 16 measured thresholds of dissociative ionisation (of halomethanes, three hydrides and three carbonyls), ωB97M-V is off by a mean of 0.25 eV (2.1%), which passes the limit of 3% that was set beforehand, as do its trends."], "members": [{"member": "e⁻ + SiMe(NH2) → SiMe⁺ + NH2 + 2 e⁻", "ωB97M-V": 11.37, "PBE0-D3(BJ)": 11.48, "r²SCAN-D4": 11.49, "B2GP-PLYP-D3(BJ)": 11.42, "CCSD(T)": 11.51}, {"member": "e⁻ + SiMe(NH2)2 → SiMe(NH2)⁺ + NH2 + 2 e⁻", "ωB97M-V": 10.61, "PBE0-D3(BJ)": 10.63, "r²SCAN-D4": 10.56, "B2GP-PLYP-D3(BJ)": 10.62, "CCSD(T)": 10.73}, {"member": "e⁻ + SiMe(NH2)3 → SiMe(NH2)2⁺ + NH2 + 2 e⁻", "ωB97M-V": 10.12, "PBE0-D3(BJ)": 10.04, "r²SCAN-D4": 9.98, "B2GP-PLYP-D3(BJ)": 10.08, "CCSD(T)": 10.22}], "agreement": {"margin": 0.05, "all methods": {"on_each_member's_sign": {"agree": 3, "disagree": 0}, "on_each_pair's_order": {"agree": 3, "disagree": 0}}, "PBE0-D3(BJ) against ωB97M-V": {"on_each_member's_sign": {"agree": 3, "disagree": 0}, "on_each_pair's_order": {"agree": 3, "disagree": 0}, "mean_difference": 0.0167, "mean_absolute_difference_as_percent_of_the_mean_size": 0.7, "mean_absolute_difference_in_changes_between_members_as_percent_of_their_mean_size": 15.2}, "r²SCAN-D4 against ωB97M-V": {"on_each_member's_sign": {"agree": 3, "disagree": 0}, "on_each_pair's_order": {"agree": 3, "disagree": 0}, "mean_difference": -0.0233, "mean_absolute_difference_as_percent_of_the_mean_size": 1.0, "mean_absolute_difference_in_changes_between_members_as_percent_of_their_mean_size": 20.8}, "B2GP-PLYP-D3(BJ) against ωB97M-V": {"on_each_member's_sign": {"agree": 3, "disagree": 0}, "on_each_pair's_order": {"agree": 3, "disagree": 0}, "mean_difference": 0.00667, "mean_absolute_difference_as_percent_of_the_mean_size": 0.3, "mean_absolute_difference_in_changes_between_members_as_percent_of_their_mean_size": 7.2}, "CCSD(T) against ωB97M-V": {"on_each_member's_sign": {"agree": 3, "disagree": 0}, "on_each_pair's_order": {"agree": 3, "disagree": 0}, "mean_difference": 0.12, "mean_absolute_difference_as_percent_of_the_mean_size": 1.1, "mean_absolute_difference_in_changes_between_members_as_percent_of_their_mean_size": 3.2}}}, {"quantity": "the threshold at 0 K of dissociative attachment, with the electron on what remains, in eV", "methods_and_checks": ["A threshold is the least energy that an electron has to bring for the parts at rest, with no barrier or resonance calculated, and a negative one means that the step gives out energy. Single points in PySCF, in a triple-zeta basis with diffuse functions (quadruple zeta for CCSD(T)), on ωB97X-D3(BJ) structures, with a shared spin–orbit shift and, unless the value is vertical, zero-point energy. A member may never have been made. Each ion has the lowest form that any start reached. Other isomers weren't searched for, and may lie lower. Thresholds of attachment aren't checked against measurements."], "members": [{"member": "e⁻ + SiMe(NH2) → SiMe⁻ + NH2", "ωB97M-V": 3.88, "PBE0-D3(BJ)": 3.49, "r²SCAN-D4": 3.32, "B2GP-PLYP-D3(BJ)": 3.72, "CCSD(T)": 3.67}, {"member": "e⁻ + SiMe(NH2)3 → SiMe(NH2)2⁻ + NH2", "ωB97M-V": 4.01, "PBE0-D3(BJ)": 3.95, "r²SCAN-D4": 3.9, "B2GP-PLYP-D3(BJ)": 4.04, "CCSD(T)": 3.97}], "agreement": {"margin": 0.05, "all methods": {"on_each_member's_sign": {"agree": 2, "disagree": 0}, "on_each_pair's_order": {"agree": 1, "disagree": 0}}, "PBE0-D3(BJ) against ωB97M-V": {"on_each_member's_sign": {"agree": 2, "disagree": 0}, "on_each_pair's_order": {"agree": 1, "disagree": 0}, "mean_difference": -0.225, "mean_absolute_difference_as_percent_of_the_mean_size": 5.7, "mean_absolute_difference_in_changes_between_members_as_percent_of_their_mean_size": 253.8}, "r²SCAN-D4 against ωB97M-V": {"on_each_member's_sign": {"agree": 2, "disagree": 0}, "on_each_pair's_order": {"agree": 1, "disagree": 0}, "mean_difference": -0.335, "mean_absolute_difference_as_percent_of_the_mean_size": 8.5, "mean_absolute_difference_in_changes_between_members_as_percent_of_their_mean_size": 346.2}, "B2GP-PLYP-D3(BJ) against ωB97M-V": {"on_each_member's_sign": {"agree": 2, "disagree": 0}, "on_each_pair's_order": {"agree": 1, "disagree": 0}, "mean_difference": -0.065, "mean_absolute_difference_as_percent_of_the_mean_size": 2.4, "mean_absolute_difference_in_changes_between_members_as_percent_of_their_mean_size": 146.2}, "CCSD(T) against ωB97M-V": {"on_each_member's_sign": {"agree": 2, "disagree": 0}, "on_each_pair's_order": {"agree": 1, "disagree": 0}, "mean_difference": -0.125, "mean_absolute_difference_as_percent_of_the_mean_size": 3.2, "mean_absolute_difference_in_changes_between_members_as_percent_of_their_mean_size": 130.8}}}]}